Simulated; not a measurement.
{"formula": "(H3O)UVO6", "space_group": "P2_1/c", "property": "spin–orbit splittings at the band edges", "method": {"name": "r²SCAN with spin–orbit coupling", "program": "dft", "known_error": "In our tests on 11 semiconductors with no atom heavier than tellurium, r²SCAN's split-off energies were typically 5% under the measured ones (in Carrier and Wei, arXiv:cond-mat/0403409), while its gaps are usually too narrow, and its spin splittings have had only one test against measurement (Sakano et al., arXiv:1205.3005)."}, "notes": ["The bands, and so the gap, were made self-consistent with spin–orbit coupling, with no atom moved.", "The crystal has an inversion, which with time reversal keeps every level twofold, so no band's spins are split.", "Coordinates of k are in the reciprocal axes of the conventional cell.", "The remaining notes are on the crystal's structure and ground state.", "Where empty 5f levels set the gap, that in r²SCAN+rVV10 can be far narrower than a hybrid functional's, and we haven't tested it against measurement.", "With spin–orbit coupling a gap in r²SCAN+rVV10 is usually too narrow, so it needn't be nearer the real one than the gap without."], "caution": "The crystal's structure or ground state is in some doubt; see the notes after the results.", "structure": {"cell": {"a": 6.72, "b": 8.191, "c": 10.432, "beta": 108.19}, "sites": [["U", "4e", 0.0191, 0.0232, 0.3222], ["V", "4e", 0.1338, 0.6423, 0.5581], ["O", "4e", 0.0358, 0.06, 0.1091], ["O", "4e", 0.0593, 0.6526, 0.0015], ["O", "4e", 0.1403, 0.7091, 0.7323], ["O", "4e", 0.245, 0.0551, 0.7424], ["O", "4e", 0.2849, 0.0976, 0.3928], ["O", "4e", 0.3696, 0.622, 0.5627], ["O", "4e", 0.471, 0.236, 0.6401], ["H", "4e", 0.3688, 0.7282, 0.8115], ["H", "4e", 0.3926, 0.1657, 0.6878], ["H", "4e", 0.4335, 0.1995, 0.5451]], "relaxed_in": "r²SCAN+rVV10", "starting_structure": "a calculated one from the Materials Project"}, "values": {"r²SCAN_gap_without_the_coupling_eV": 2.42, "r²SCAN_gap_with_the_coupling_eV": 2.1, "valence_top_at": "Γ", "conduction_bottom_at": "zone-boundary point k = (0.5, 0, 0)", "valence_spin_splitting_meV": 0, "valence_spin_splitting_coefficient_α_eV_Å": 0, "conduction_spin_splitting_meV": 0, "conduction_spin_splitting_coefficient_α_eV_Å": 0}, "ground_state": {"method": "r²SCAN+rVV10", "program": "dft", "energy_above_hull_meV_per_atom": 12, "magnetic_order": "none"}, "notes_on_the_results": {"notes": ["Without the coupling, neither edge is a threefold level that lies clear of the other bands, so no split-off energy is given.", "The remaining notes are on the crystal's structure and ground state.", "The ground state's band edges weren't searched for again with spin–orbit coupling, so its gap with that may be too wide."]}, "run_times": {"this_property": ["r²SCAN single point, 2 runs (48 atoms): 24 s (24 k-points) and 40 s (72 k-points) on 4 vCPUs (Intel Xeon 6975P-C).", "r²SCAN single point with band energies, 2 runs (48 atoms, 24 k-points): 78 s (bands at 20 k-points) and 80 s (bands at 51 k-points) on 4 vCPUs (Intel Xeon).", "r²SCAN+SOC single point with band energies (48 atoms, 24 k-points, with a search for the band edges over many further k-points): 45 s on 16 vCPUs (AMD EPYC).", "Together these used 27 vCPU-minutes."]}}